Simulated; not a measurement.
{"formula": "NaSn(C2O4)F·H2O", "space_group": "P-1", "property": "electric field gradients and quadrupole couplings", "method": {"name": "r²SCAN+rVV10", "program": "dft", "known_error": "In our tests on 74 crystals, 83 quadrupole couplings of various elements lay typically 10% from the measured ones, and within 25% four times in five, though small ones can be far off."}, "notes": ["The gradients are for atoms at rest. Vzz is the tensor's principal value of largest size. A coupling is the size of eQVzz/h, for the isotope's tabulated quadrupole moment Q (Stone, IAEA, INDC(NDS)-0833, 2021). A site's number counts its element's sites in the structure's order.", "Spin–orbit coupling is left out, which can move the gradients at and beside Sn. In our tests it moved some heavy elements' by next to nothing, and Bi's in Bi₂Se₃ by over half.", "Our tests had no ²H. Where water or a CH₃, NH₃ or NH₄ group turns, a measured coupling is an average, and can be far smaller.", "The remaining notes are on the crystal's structure and ground state.", "The gap in r²SCAN+rVV10 is typically 20 to 30% too narrow, by our tests."], "caution": "Some of these results are doubtful; see the notes after them.", "structure": {"cell": {"a": 5.938, "b": 6.937, "c": 8.147, "alpha": 109.72, "beta": 108.01, "gamma": 97.42}, "sites": [["Na", "2i", 0.0843, 0.2576, 0.4847], ["Sn", "2i", 0.0822, 0.239, 0.9572], ["H", "2i", 0.3021, 0.7051, 0.8094], ["H", "2i", 0.369, 0.683, 0.633], ["C", "2i", 0.3711, 0.7765, 0.3585], ["C", "2i", 0.4756, 0.8154, 0.2168], ["O", "2i", 0.1432, 0.7642, 0.3197], ["O", "2i", 0.2492, 0.6235, 0.675], ["O", "2i", 0.2979, 0.1522, 0.7388], ["O", "2i", 0.322, 0.8082, 0.066], ["O", "2i", 0.4876, 0.2396, 0.5021], ["F", "2i", 0.0336, 0.0846, 0.1766]], "relaxed_in": "r²SCAN+rVV10", "starting_structure": "a measured one from the Crystallography Open Database"}, "values": {"sites": {"Na": {"Vzz_1e21_V_per_m2": 1.03, "asymmetry": 0.25, "Vzz_axis": "at 88° to its shortest bond (to F)", "isotope": "23Na", "quadrupole_coupling_size_MHz": 2.58, "highest_NQR_line_MHz": 1.3}, "Sn": {"Vzz_1e21_V_per_m2": -25.8, "asymmetry": 0.18}, "H1": {"Vzz_1e21_V_per_m2": 3.92, "asymmetry": 0.11, "isotope": "2H", "quadrupole_coupling_size_MHz": 0.271, "highest_NQR_line_MHz": 0.211}, "H2": {"Vzz_1e21_V_per_m2": 3.37, "asymmetry": 0.13, "isotope": "2H", "quadrupole_coupling_size_MHz": 0.233, "highest_NQR_line_MHz": 0.182}, "C1": {"Vzz_1e21_V_per_m2": 3.69, "asymmetry": 0.37}, "C2": {"Vzz_1e21_V_per_m2": 3.8, "asymmetry": 0.35}, "O1": {"Vzz_1e21_V_per_m2": 9.77, "asymmetry": 0.95, "isotope": "17O", "quadrupole_coupling_size_MHz": 6.05, "highest_NQR_line_MHz": 1.61}, "O2": {"Vzz_1e21_V_per_m2": -13.8, "asymmetry": 0.83, "isotope": "17O", "quadrupole_coupling_size_MHz": 8.53, "highest_NQR_line_MHz": 2.32}, "O3": {"Vzz_1e21_V_per_m2": -12.8, "asymmetry": 0.45, "isotope": "17O", "quadrupole_coupling_size_MHz": 7.93, "highest_NQR_line_MHz": 2.29}, "O4": {"Vzz_1e21_V_per_m2": -9.97, "asymmetry": 0.83, "isotope": "17O", "quadrupole_coupling_size_MHz": 6.17, "highest_NQR_line_MHz": 1.68}, "O5": {"Vzz_1e21_V_per_m2": -13.7, "asymmetry": 0.24, "isotope": "17O", "quadrupole_coupling_size_MHz": 8.49, "highest_NQR_line_MHz": 2.52}, "F": {"Vzz_1e21_V_per_m2": 8.45, "asymmetry": 0.52}}}, "ground_state": {"method": "r²SCAN+rVV10", "program": "dft", "energy_above_hull_meV_per_atom": 109, "magnetic_order": "none"}, "notes_on_the_results": {"notes": ["Where the asymmetry is near 1, Vzz's sign and axis say little.", "The remaining notes are on the crystal's structure and ground state.", "Its volume ends 6% smaller than in the measured structure from which it began."]}, "run_times": {"this_property": ["r²SCAN+rVV10 single point with electric field gradients (24 atoms, 175 k-points): 11 s on 16 vCPUs (AMD EPYC)."]}}